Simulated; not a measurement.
{"property": "binding of a point defect to a dislocation", "host": "AlSb", "host_structure": "zinc-blende", "dislocation": "30° Shockley partial", "burgers_vector": "1/6⟨112⟩, 2.52 Å long", "line": "⟨110⟩", "glide_plane": "{111}", "core": "Sb core", "form": "glide set, with its core atoms paired along the line", "defect": "Sb in place of Al", "series": ["Substitutes for Al, and its vacancy, at the 30° Shockley partial (Sb core) in AlSb, by defect", "Sb in place of Al at the dislocations of AlSb, by dislocation"], "definition": "The defect's energy in the perfect crystal less that at its best place found at the core, each over the same cell without it, so that a positive value means attraction. The defect is defined by the atoms added and removed, and may take any shape. The main value has the Fermi level at the middle of each method's own gap, and on each side the charge that HSE06 makes stable there, among those found. The cores' own bands keep their filling.", "cell": "A periodic cell of 576 atoms, 17.5 Å long along the line, has two straight dislocations of opposite sign, joined by a ribbon of intrinsic stacking fault. Each lies 21 Å from the nearest other, and the cell was strained to cancel its mean stress, except along the line. The two cores are chemically unlike, and can carry opposite charges, which shifts each one's electrostatic potential. One dislocation takes the defect.", "method": "Plane-wave PAW DFT in our DFT code, at 0 K, with no vibrations or spin–orbit coupling. Every run has a cutoff of 330 eV (the middle of its fade, and below the program's default for many elements), with our DFT code's larger frozen core for Sb, and Gaussian smearing of 0.01 eV. r²SCAN relaxed the structures, at its own lattice. The values in HSE06 and a dielectric-dependent r²SCAN hybrid (9.7% exact exchange, which is 1/ε∞ in r²SCAN) are single points on those. Each supercell's energy follows our DFT code's search for lower electronic states, magnetic ones included. The reference is a perfect supercell of 576 atoms with the same length along the line. Forces are under 0.02 eV/Å, at the k-point (¼, ¼, ¼). Charged cells have Kumagai and Oba's correction, with r²SCAN's static permittivity (a mean of 11.6), and the two cells are aligned by the potential at the atoms farthest from the cores. A charge counts only where our own test finds its carriers bound to the defect, and not spread through the cell or along a core. A carrier that only a hybrid's own relaxation would trap is missed.", "search": "At the core the learned potential PET-MAD made 68 relaxations, from unlike sites and from random leaps. At each charge of the main search another learned potential relaxed 48 starts. DFT relaxed 38 structures: the lowest of those and some sites picked for their strain or bonding, and at other charges its own lowest and some with a bond opened, and some for their likeness to the crystal's best. The perfect crystal was searched likewise, with 18 in DFT.", "known_errors": "This kind of calculation missed its small check against measurements. In Si, r²SCAN binds neutral O 44% and neutral B 90% more strongly than measured, and neutral Au 53% more weakly, though measurements average over sites. A weaker check of sites, mostly against images of nitride alloys, passed with 9 of 10: in eight cases in GaN, AlN and diamond (four from one experiment) r²SCAN puts the solute on the observed side of the core, as its size alone would, and in GaN it picks the dislocation that gathers more Al, but not the one that gathers more Mg. Binding energies in other hosts, and the charge levels, are unchecked. In 15 repeats, a cell with 1.8 times the atoms changed r²SCAN's binding by 0.025 eV (3%) on average, and by up to 0.08 eV (20%) for a charged dopant in GaAs. In 5, a longer line changed it by 0.016 eV (1%) on average. In 29 random cases, two searches from different seeds, one twice as wide and neither with exchanges of atoms, gave main values within 0.05 eV in 25. For a vacancy and an interstitial in SiC they differed by 0.6 and 0.7 eV (19 and 66%). In 6 cases the energy at some charge differed by over 0.1 eV, so the other charges and the levels are less sure. On 67 bindings in 14 semiconductors, r²SCAN in VASP differed by 0.024 eV (2%) on average, and at most by 0.18 eV (43%), for Cu in InP. That leaves out five in which VASP ended in another spin state, and those in which it gave no value. In 58 tests of r²SCAN, PBEsol and RPBE on small cells, these settings gave forces within 0.5% of those at 600 eV with the default cores.", "doubts": ["A charged defect's binding here includes the electrostatic potential of a charged line, which depends on the distance to the other core, and in a real crystal on its screening."], "charge": {"at_the_core": -2, "in_the_perfect_crystal": 1}, "binding_energy_eV": {"r²SCAN": 1.03, "HSE06": 0.85, "dielectric-dependent r²SCAN hybrid": 0.95}, "agreement": "All find attraction. They span 0.18 eV, or 19% of their mean size.", "by_charge": {"+2": {"r²SCAN at the core": "4 Sb at 2.80–2.86 Å, 0.0 μB", "r²SCAN in the perfect crystal": "4 Sb at 2.86 Å, 0.0 μB", "binding_eV": {"r²SCAN": -0.1, "HSE06": -0.09}}, "+1": {"r²SCAN at the core": "4 Sb at 2.90–2.95 Å, 1.0 μB", "r²SCAN in the perfect crystal": "4 Sb at 2.91 Å, 1.0 μB", "binding_eV": {"r²SCAN": 0.21, "HSE06": 0.19}}, "0": {"r²SCAN at the core": "4 Sb at 2.91–2.98 Å, 0.0 μB", "r²SCAN in the perfect crystal": "4 Sb at 2.95–2.96 Å, 0.0 μB", "binding_eV": {"r²SCAN": 0.81, "HSE06": 0.84}}, "−1": {"r²SCAN at the core": "5 Sb at 2.88–3.37 Å, 1.0 μB", "r²SCAN in the perfect crystal": "3 Sb + 3 Al at 2.88–3.49 Å, 1.0 μB", "binding_eV": {"r²SCAN": 1.57}}, "−2": {"r²SCAN at the core": "5 Sb at 2.85–3.26 Å, 0.0 μB", "r²SCAN in the perfect crystal": "1 Al + 4 Sb at 2.92–3.52 Å, 0.0 μB", "binding_eV": {"r²SCAN": 2.55, "HSE06": 2.53}}}, "charge_levels": {"about": "Transitions between the charges that count, in eV above the perfect crystal's valence edge, so with no shallow, hydrogen-like ones. HSE06 has only the charges that r²SCAN makes stable, or nearly so, in or near its gap, at the core or in the crystal. The core's are given only within the window in which the clean core stays neutral, as judged by the clean array's bands and by opening a bond to trap two carriers.", "r²SCAN": {"crystal's_gap": 1.52, "in_the_perfect_crystal": {"+2/+1": 0.28, "+1/0": 0.71}, "window": [0.14, 0.78], "at_the_core": {"0/−2": 0.67}, "binding_eV_with_the_Fermi_level_at_the_window's_ends": [0.1, 1.03]}, "HSE06": {"crystal's_gap": 1.79, "in_the_perfect_crystal": {"+2/+1": 0.52, "+1/0": 0.91, "0/−1": 1.7, "−1/−2": 1.75}, "window": [0.14, 1.01], "at_the_core": {"+2/+1": 0.24, "+1/0": 0.26, "0/−2": 0.88}, "binding_eV_with_the_Fermi_level_at_the_window's_ends": [-0.09, 1.09]}}, "by_place": {"about": "r²SCAN's binding at each unlike place that it relaxed, with the charge 0 there and in the perfect crystal.", "columns": ["x from the core's middle (Å)", "y", "the clean site's volume (% over the crystal's)", "nearest atoms", "binding (eV)"], "rows": [[-2.2, -0.2, 6.5, "4 Sb at 2.91–2.98 Å", 0.81], [1.9, -0.2, 7.0, "4 Sb at 2.89–2.99 Å", 0.79], [0.4, 3.5, 3.2, "4 Sb at 2.86–3.08 Å", 0.74], [-5.9, -0.2, 0.7, "4 Sb at 2.89–3.39 Å", 0.48], [2.5, 0.2, -0.9, "4 Sb at 2.86–2.98 Å", 0.42], [-3.4, 3.5, -0.1, "4 Sb at 2.91–3.05 Å", 0.36], [-2.2, -0.2, 6.5, "5 Sb at 2.87–3.56 Å", 0.26], [-9.6, 10.8, 0.1, "4 Sb at 2.94–2.97 Å", 0.02, "between the dislocations"], [1.1, -7.5, -2.6, "4 Sb at 2.84–2.98 Å", -0.03]]}, "structures_in_r²SCAN": {"about": "Of the main states. Atoms are given in Å from the guest, with z along the line, and at the core y normal to {111}. The crystal's nearest neighbours are 2.68 Å apart. A Löwdin charge depends on its basis, and suits only a comparison of the two places.", "clean_core": {"period_ang": 8.74, "in_8.74_ang_of_line": {"rings_of_3_4_5_or_7_atoms": {"5": 3}, "atoms_without_their_four_usual_neighbours": {"Sb bonded to 3 Al and 1 Sb": 2}}, "shortest_and_longest_bonds_ang": {"Al–Sb": [2.63, 2.77], "Sb–Sb": [2.93, 2.93]}, "least_and_greatest_bond_angle_deg": [92, 124]}, "at_the_core": {"ang_from_the_core's_middle": 2.2, "side": "level with its middle", "clean_site's_Voronoi_volume_percent_over_the_crystal's": 6.5, "clean_site's_neighbours": {"Sb": 4}, "electron's_potential_energy_at_the_clean_site_over_the_far_atoms'_eV": -0.36, "nearest_atoms": "5 Sb at 2.85–3.26 Å", "ang_off_its_site": 0.87, "host_atoms_that_moved_over_0.3_bonds": 3, "Lowdin_charge_e": 0.23, "moment_added_to_the_cell_muB": 0.0, "charge_correction_eV": 0.25, "atoms": ["Sb 0.00 0.00 0.00", "Sb -1.73 -0.66 2.18", "Sb 0.18 2.92 -0.02", "Sb 2.09 -0.72 -2.15", "Sb -1.54 -0.59 -2.63", "Sb 1.84 -0.64 2.62", "Al -1.72 -3.20 1.38", "Al 2.09 -3.28 -1.32", "Sb -0.43 -4.13 -0.84", "Al -4.08 0.31 1.65", "Al -1.11 3.73 2.19", "Al -1.14 3.78 -2.27", "Al 2.79 3.75 0.21", "Al -1.67 -3.24 -2.99", "Al 4.49 0.25 -1.68", "Al 0.56 0.22 4.77", "Al -0.27 0.29 -4.80"]}, "in_the_perfect_crystal": {"nearest_atoms": "4 Sb at 2.91 Å", "ang_off_its_site": 0.0, "host_atoms_that_moved_over_0.3_bonds": 0, "Lowdin_charge_e": 0.2, "moment_added_to_the_cell_muB": 1.0, "guest's_Hirshfeld_moment_muB": 0.05, "charge_correction_eV": 0.05, "atoms": ["Sb 0.00 0.00 0.00", "Sb 1.38 -0.97 2.37", "Sb 1.38 -0.97 -2.37", "Sb 0.01 2.91 0.00", "Sb -2.75 -0.97 0.00", "Al -0.02 0.02 -4.43", "Al -0.02 0.02 4.43", "Al -1.29 3.61 -2.24", "Al -3.83 0.02 -2.24", "Al -3.83 0.02 2.24", "Al -1.29 3.61 2.24", "Al -2.54 -3.64 0.00", "Al 1.27 -3.64 2.20", "Al 1.27 -3.64 -2.20", "Al 3.86 0.02 -2.20", "Al 2.59 3.61 0.00", "Al 3.86 0.02 2.20"]}}, "run_times": ["r²SCAN relaxation of the host alone in the dipole's cell, with a search for lower electronic states, in our DFT code (576 atoms): 37 s on one H100.", "a search of a defect's sites and shapes, with the learned potential PET-MAD, 2 runs (576 atoms): 165 to 170 s each on 16 vCPUs (Intel Xeon).", "r²SCAN relaxation of the defect in the dipole's cell, with a search for lower electronic states, in our DFT code, 38 runs (576 atoms): 34 to 224 s each on one H100.", "relaxations with a learned potential, and not DFT, 10 runs (576 atoms): 3 to 16 s each on one shared H100.", "r²SCAN relaxation of the host after the guest has left, in the dipole's cell, with a search for lower electronic states, in our DFT code, 4 runs (576 atoms): 41 to 45 s each on one H100.", "HSE06 single point of the defect in the dipole's cell, with a search for lower electronic states, in our DFT code, 6 runs (576 atoms): 67 to 72 s each on one H100.", "HSE06 single point of the host alone in the dipole's cell, with a search for lower electronic states, in our DFT code (576 atoms): 66 s on one H100.", "r²SCAN relaxation of carriers that the clean core traps, in the dipole's cell, with a search for lower electronic states, in our DFT code, 2 runs (576 atoms): 40 to 42 s each on one H100.", "HSE06 single point of carriers that the clean core traps, in the dipole's cell, with a search for lower electronic states, in our DFT code (576 atoms): 70 s on one H100.", "dielectric-dependent r²SCAN hybrid single point of the defect in the dipole's cell, with a search for lower electronic states, in our DFT code (576 atoms): 97 s on one H100.", "dielectric-dependent r²SCAN hybrid single point of the host alone in the dipole's cell, with a search for lower electronic states, in our DFT code (576 atoms): 89 s on one H100.", "r²SCAN relaxation of the host alone in the perfect supercell, with a search for lower electronic states, in our DFT code (576 atoms): 31 s on one H100.", "r²SCAN relaxation of the defect in the perfect supercell, with a search for lower electronic states, in our DFT code, 18 runs (576 atoms): 34 to 106 s each on one H100.", "HSE06 single point of the defect in the perfect supercell, with a search for lower electronic states, in our DFT code, 5 runs (576 atoms): 65 to 76 s each on one H100.", "HSE06 single point of the host alone in the perfect supercell, with a search for lower electronic states, in our DFT code (576 atoms): 67 s on one H100.", "dielectric-dependent r²SCAN hybrid single point of the defect in the perfect supercell, with a search for lower electronic states, in our DFT code (576 atoms): 95 s on one H100.", "dielectric-dependent r²SCAN hybrid single point of the host alone in the perfect supercell, with a search for lower electronic states, in our DFT code (576 atoms): 93 s on one H100."]}